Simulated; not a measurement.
{"formula": "MgAg6Ga5", "space_group": "C2/m", "property": "Bader charges", "method": {"name": "r²SCAN, with Bader's analysis of the density", "program": "our DFT code", "known_error": "In our tests on over 100 crystals, our DFT code's and VASP's mean charges of an element differed by 0.01 e in the median, and by about 0.3 e at most, in perchlorates, where our DFT code's match a calculation with all the electrons."}, "notes": ["Sites are numbered by element in the order of the structure's list, and are given only where an element's atoms differ by 0.05 e or more.", "A Bader charge is not an oxidation state: in a salt it's usually smaller, and in an alloy it also counts how the atoms share the space.", "Our own script averages the atoms' charges, and gives any maximum of the density on a bond between two like atoms of a non-metal or metalloid to those atoms.", "Electrons between the atoms, as in an electride, count as an atom's unless the density has a maximum there."], "structure": {"cell": {"a": 9.278, "b": 8.794, "c": 5.144, "beta": 101.73}, "sites": [["Mg", "2a", 0, 0, 0], ["Ag", "4i", 0.2478, 0, 0.7401], ["Ag", "8j", 0.25, 0.168, 0.2462], ["Ga", "2d", 0, 0.5, 0.5], ["Ga", "4g", 0, 0.3384, 0], ["Ga", "4h", 0, 0.1734, 0.5]], "relaxed_in": "r²SCAN", "starting_structure": "a calculated one from the Alexandria database"}, "values": {"mean_charges_e": {"Mg": 1.57, "Ag": -0.26, "Ga": 0.0}, "charges_of_unlike_sites_e": {"Ga1": 0.09, "Ga2": 0.03, "Ga3": -0.06}, "mean_basin_volumes_Å3": {"Mg": 6.2, "Ag": 18.8, "Ga": 17.2}}, "ground_state": {"method": "r²SCAN", "program": "our DFT code", "energy_above_hull_meV_per_atom": 55, "magnetic_order": "none"}, "run_times": {"this_property": ["Our DFT code, r²SCAN single point with Bader charges (12 atoms, 480 k-points): 20 s on 16 vCPUs (AMD EPYC)."]}}